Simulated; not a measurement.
{"formula": "FeVTe4", "space_group": "Pmn2_1", "property": "one free layer's structure and bands, and the energy to peel it off the crystal", "method": {"name": "r²SCAN+rVV10", "program": "dft", "known_error": "Layers with moments or a Hubbard U are all but untested against measurement, and in our tests of r²SCAN+rVV10 on others its exfoliation energies lay within the wide scatter of measurements for three crystals and 35% under the one measurement for a fourth, and of gapless layers only graphene has been compared, whose work function it put 0.3 eV too low."}, "notes": ["The layer's values leave out spin–orbit coupling.", "The free layer keeps the order of spins that it has within the crystal, and no other was tried.", "r²SCAN can give a metal moments that the real one lacks, so the layer's may be false, and so may the bands that it has with them.", "The shortest contact between the crystal's layers is Te–Te.", "The layer was relaxed with about 14 Å of vacuum between its images, keeping its symmetry, and wasn't tested for distortions or unstable vibrations. Its cell is converged to about 0.3% by its stress, with any steps made between relaxations in fixed cells.", "The space group and the ground state are the bulk crystal's, as are the sizes of the errors in the later notes, though their warnings about the method hold for the layer too.", "The remaining notes are on the crystal's structure and ground state.", "r²SCAN+rVV10 can give a metal moments that are too large, or that the real one lacks, and can choose the wrong order."], "structure": {"free_layer": {"layer_group_in_its_standard_setting": "p2_1/m11", "cell": {"a": 3.604, "b": 12.358, "gamma": 90.0}, "columns": ["element", "x", "y", "height_Å", "moment_within_its_sphere_μB"], "atoms": [["Fe", 0.75, 0.3504, -0.084, 2.36], ["Fe", 0.25, 0.6496, 0.084, 2.36], ["V", 0.75, 0.8488, -0.034, -1.46], ["V", 0.25, 0.1512, 0.034, -1.46], ["Te", 0.25, 0.2983, -1.868, 0.0], ["Te", 0.25, 0.7857, -1.852, 0.07], ["Te", 0.75, 0.0406, -1.515, 0.09], ["Te", 0.75, 0.5408, -1.329, -0.18], ["Te", 0.25, 0.4592, 1.329, -0.18], ["Te", 0.25, 0.9594, 1.515, 0.09], ["Te", 0.75, 0.2143, 1.852, 0.07], ["Te", 0.75, 0.7017, 1.868, 0.0]], "relaxed_in": "r²SCAN+rVV10"}, "bulk_crystal": {"cell": {"a": 3.658, "b": 12.541, "c": 13.038}, "sites": [["Fe", "2a", 0, 0.0384, 0], ["Fe", "2a", 0, 0.2604, 0.4899], ["V", "2a", 0, 0.5436, 0.003], ["V", "2a", 0, 0.7646, 0.494], ["Te", "2a", 0, 0.0705, 0.3941], ["Te", "2a", 0, 0.175, 0.8542], ["Te", "2a", 0, 0.3487, 0.1073], ["Te", "2a", 0, 0.3933, 0.6405], ["Te", "2a", 0, 0.5694, 0.392], ["Te", "2a", 0, 0.6857, 0.8558], ["Te", "2a", 0, 0.8479, 0.0929], ["Te", "2a", 0, 0.9125, 0.6378]], "relaxed_in": "r²SCAN+rVV10", "starting_structure": "a guess, made by putting other elements into a known structure and scaling its cell"}}, "values": {"exfoliation_energy_meV_per_Å2": 23.3, "exfoliation_energy_meV_per_atom": 89, "layer_band_gap_eV": 0.0, "layer_states_at_fermi_level_per_eV_per_atom": 0.29, "layer_work_function_eV": 4.79, "layer_magnetic_order": "ferrimagnetic", "layer_net_moment_μB_per_formula_unit": 0.62, "layer_thickness_between_outermost_nuclei_Å": 3.74, "layer_strain_when_freed_percent": -1.5, "layer_spacing_in_the_crystal_Å": 6.52, "shortest_contact_between_layers_Å": 3.75}, "ground_state": {"method": "r²SCAN+rVV10", "program": "dft", "energy_above_hull_meV_per_atom": 71, "magnetic_order": "ferrimagnetic"}, "run_times": {"this_property": ["r²SCAN+rVV10 single point, 11 runs (spin-polarised): from 26 s (12 atoms, 75 k-points, cell with vacuum) to 8.3 min (24 atoms, 375 k-points) on 16 vCPUs, summing to 47 min.", "r²SCAN+rVV10 relaxation in a fixed cell, 5 runs (12 atoms, 75 k-points, spin-polarised, cell with vacuum): from 43 s (4 steps) to 80 s (6 steps) on 16 vCPUs, summing to 5.1 min.", "r²SCAN+rVV10 single point with band energies (12 atoms, 75 k-points, bands at 116 k-points, spin-polarised, cell with vacuum): 51 s on 16 vCPUs (AMD EPYC).", "Together these used 14 vCPU-hours."]}}